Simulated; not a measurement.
{"reaction": "WOCl4(NCMe) → WOCl4 + MeCN", "what": "Loss of NCMe from (acetonitrile)tetrachlorooxotungsten as a neutral molecule, in the gas", "ligands": {"NCMe": "acetonitrile"}, "about": "Each species is calculated as one uncharged molecule in vacuum, in its lowest form found, whatever its form in a real solid, liquid or vapour. Molecules are chosen to fill series, and some have never been made.", "series": ["Loss of L from WOCl4L as a neutral molecule, in the gas"], "method": {"program": "The DFT code, in Gaussian basis sets, with all electrons and scalar relativity (X2C).", "structures": "Shapes, conformers and spins were searched with the learned potential OrbMol-v2. The lowest few of each spin were then relaxed in PBE0-D3(BJ), which also gave the harmonic vibrations. That used x2c-TZVPPall on C and H, and the energies' basis on other atoms.", "energies": "Single points on those structures, each with a search for lower electronic states, in x2c-TZVPPall (quadruple zeta from K on) with added diffuse functions, and with no counterpoise correction. Open shells are unrestricted, and so is a singlet where that lowers it. Each species has the spin that is lowest in ωB97M-V, which is the main method. ωB97M(2) is a double hybrid.", "CCSD(T)": "On restricted Hartree–Fock orbitals, in x2c-TZVPPall, plus MP2's change on going to x2c-QZVPPall with added diffuse functions. Hf to Hg instead have cc-pwCVTZ-PP and cc-pwCVQZ-PP, with core potentials. The valence is correlated, with any shells just under it, and the rest is frozen. It isn't extrapolated to a complete basis.", "thermal_terms": "An ideal gas at 1 bar, of rigid rotors with PBE0-D3(BJ)'s unscaled harmonic vibrations. The entropy of modes under about 100 cm⁻¹ is damped by Grimme's formula. Only one conformer counts, so entropies and free energies of floppy molecules are rough. All the methods share these terms, and the spin–orbit shift.", "charges_and_bond_orders": "Intrinsic charges and spin populations come from the DFT code's own form of intrinsic atomic orbitals, and bond orders are Wiberg–Mayer indices in similar orbitals.", "spin_orbit_coupling": "Its shift is that of self-consistent two-component PBE0, in a triple-zeta basis with spin–orbit core potentials on heavy atoms. A light degenerate radical has its first-order lowering instead, and a free F, Cl or Br atom has its hydride's shift plus that lowering (an atom's from the DFT code's built-in PBE atom)."}, "check_against_measurements": "On 25 measured binding enthalpies of neutral ligands (mostly CO on transition metals, and amines and ethers on group 13), ωB97M-V is off by a mean of 13 kJ/mol (12%), and misses the marks that were set beforehand. Its changes between like molecules are 52% off, and 23 of the 27 clear ones have the right sign. The other methods' mean errors are PBE0-D3(BJ) 14% (a miss), r²SCAN-D4 17% (a miss), ωB97M(2) 27% (a miss), CCSD(T) 9.9% on 18. CCSD(T)'s leaves out 2 cases with a free Cu atom or opposed spins, withheld by a rule made after this check showed that such values can be far off.", "check_of_the_search": "Of 139 random reactions that were searched again, with 2.5 times the effort and other random starts, 0 of 263 species and 2 of 32 saddles came out over 4 kJ/mol lower. The largest fall in a barrier was 41 kJ/mol (13%). The reaction enthalpies moved by a mean of 0.1 kJ/mol (0.04%). That leaves out 1 whose repeat hadn't ended.", "products_less_reactants": {"enthalpy_at_298_K_kJ_per_mol": {"ωB97M-V": 62.4, "PBE0-D3(BJ)": 60.1, "r²SCAN-D4": 60.0, "ωB97M(2)": 67.6, "CCSD(T)": 64.3}, "agreement": "The 5 values agree on its sign. They span 8 kJ/mol, or 12% of ωB97M-V's.", "its_parts_kJ_per_mol": {"ωB97M-V electronic energy": 68.8, "spin–orbit shift": -0.7, "PBE0-D3(BJ) zero-point energy": -4.1, "heating to 298 K": -1.6}, "PBE0-D3(BJ)_entropy_at_298_K_J_per_mol_K": 140, "ωB97M-V_Gibbs_energy_at_1_bar_kJ_per_mol": {"298 K": 21, "500 K": -10, "700 K": -39}, "D3(BJ)_dispersion's_part_of_PBE0's_value_kJ_per_mol": 13.3}, "the_broken_bond_in_PBE0-D3(BJ)": {"ligand": "NCMe", "distances_Å": {"W–N": 2.398}, "bond_order": 0.23, "relaxed_force_constant_N_per_m": 60, "ligand's_intrinsic_charge_e": 0.13, "ligand's_Bader_charge_e": 0.06, "electronic_energy_to_part_the_unrelaxed_fragments_kJ_per_mol": 83, "their_relaxation_afterwards_kJ_per_mol": {"the rest": -16, "the ligand": 0}}, "ceilings_on_the_rate": {"method": "A rough ceiling, as no path was searched: the equilibrium constant, times the rate at which the two products would rejoin if every collision of hard spheres 5 Å across did so, and at most kT/h. A barrier to rejoining, a change of spin or the need to line up makes the real rate lower, perhaps by powers of ten. It's the forward rate alone, in the high-pressure limit, so a small molecule at a reactor's pressure can be far slower, and a surface far faster. The rates aren't checked against measurements, and an error of 10 kJ/mol changes one 8-fold at 300 °C. The methods share their entropies, whose error can be tenfold too, and isn't in the spread.", "200 °C": {"log10_of_the_rate_per_s": {"ωB97M-V": 10.4, "PBE0-D3(BJ)": 10.7, "r²SCAN-D4": 10.7, "ωB97M(2)": 9.8, "CCSD(T)": 10.2}, "spread_across_methods_in_powers_of_ten": 0.8, "in_ωB97M-V": {"set_by": "the products' parting", "ΔH_kJ_per_mol": 60, "log10_of_the_prefactor_of_exp(−ΔH/RT)_per_s": 17.0}}, "300 °C": {"log10_of_the_rate_per_s": {"ωB97M-V": 11.6, "PBE0-D3(BJ)": 11.8, "r²SCAN-D4": 11.8, "ωB97M(2)": 11.2, "CCSD(T)": 11.5}, "spread_across_methods_in_powers_of_ten": 0.7, "in_ωB97M-V": {"set_by": "the products' parting", "ΔH_kJ_per_mol": 58, "log10_of_the_prefactor_of_exp(−ΔH/RT)_per_s": 16.9}}, "400 °C": {"log10_of_the_rate_per_s": {"ωB97M-V": 12.5, "PBE0-D3(BJ)": 12.6, "r²SCAN-D4": 12.7, "ωB97M(2)": 12.1, "CCSD(T)": 12.3}, "spread_across_methods_in_powers_of_ten": 0.6, "in_ωB97M-V": {"set_by": "the products' parting", "ΔH_kJ_per_mol": 56, "log10_of_the_prefactor_of_exp(−ΔH/RT)_per_s": 16.8}}}, "species": [{"species": "WOCl4(NCMe)", "name": "(acetonitrile)tetrachlorooxotungsten", "formula": "C2H3Cl4NOW", "spin": "singlet", "starts_relaxed": {"by the learned potential": 48, "by DFT, until clearly higher": 1}, "in_PBE0-D3(BJ)": {"bonds_to_the_centre": [{"ligand": "O", "count": 1, "distances_Å": {"W–O": 1.667}, "bond_order": 1.99, "relaxed_force_constant_N_per_m": 991, "ligand's_intrinsic_charge_e": -0.4}, {"ligand": "Cl", "count": 4, "distances_Å": {"W–Cl": 2.304}, "bond_order": 0.84, "relaxed_force_constant_N_per_m": 214, "ligand's_intrinsic_charge_e": -0.32}, {"ligand": "NCMe", "count": 1, "distances_Å": {"W–N": 2.398}, "bond_order": 0.23, "relaxed_force_constant_N_per_m": 60, "ligand's_intrinsic_charge_e": 0.13}], "angles_degrees": {"Cl–W–Cl": [89, 162], "Cl–W–N": [81], "Cl–W–O": [99], "N–W–O": [180]}, "centre's_charge_e": {"intrinsic": 1.54, "Bader": 2.74}, "dipole_moment_D": 7.89, "highest_filled_level_eV": -8.27, "orbital_gap_eV": 4.11, "zero_point_energy_kJ_per_mol": 146.5, "entropy_at_298_K_J_per_mol_K": 486, "strongest_harmonic_infrared_bands_[cm⁻¹,km/mol]": [[200, 22], [367, 323], [1080, 126], [1457, 26], [2438, 89]], "atoms_Å": "W 0.000 0.000 0.000; O -1.360 0.767 -0.586; Cl 0.982 1.775 1.093; Cl 1.425 0.377 -1.770; Cl -0.385 -2.113 -0.835; Cl -0.829 -0.715 2.027; C 4.044 -2.328 1.746; C 2.878 -1.647 1.242; N 1.952 -1.108 0.842; H 4.169 -2.106 2.806; H 3.925 -3.404 1.615; H 4.928 -1.995 1.202"}}, {"species": "WOCl4", "name": "tetrachlorooxotungsten", "formula": "Cl4OW", "spin": "singlet", "starts_relaxed": {"by the learned potential": 16, "by DFT, until clearly higher": 3}, "in_PBE0-D3(BJ)": {"bonds_to_the_centre": [{"ligand": "O", "count": 1, "distances_Å": {"W–O": 1.662}, "bond_order": 1.98, "relaxed_force_constant_N_per_m": 1019, "ligand's_intrinsic_charge_e": -0.4}, {"ligand": "Cl", "count": 4, "distances_Å": {"W–Cl": 2.281}, "bond_order": 0.89, "relaxed_force_constant_N_per_m": 235, "ligand's_intrinsic_charge_e": -0.28}], "angles_degrees": {"Cl–W–Cl": [87, 152], "Cl–W–O": [104]}, "centre's_charge_e": {"intrinsic": 1.54, "Bader": 2.67}, "dipole_moment_D": 0.58, "highest_filled_level_eV": -8.94, "orbital_gap_eV": 4.01, "zero_point_energy_kJ_per_mol": 23.2, "entropy_at_298_K_J_per_mol_K": 383, "strongest_harmonic_infrared_bands_[cm⁻¹,km/mol]": [[154, 31], [264, 3], [391, 299], [411, 6], [1092, 89]], "atoms_Å": "W 0.000 0.000 0.000; O -0.677 -0.722 1.335; Cl -1.793 0.533 -1.306; Cl 0.365 -1.734 -1.436; Cl 2.242 -0.050 0.422; Cl 0.086 2.213 0.551"}}, {"species": "MeCN", "name": "acetonitrile", "formula": "C2H3N", "smiles": "CC#N", "spin": "singlet"}], "run_times": ["search over shapes, conformers and spins, with the learned potential OrbMol-v2, 3 runs (6 to 12 atoms): 12 to 90 s each on 4 vCPUs (AMD EPYC).", "PBE0-D3(BJ) relaxations and vibrations, in the DFT code (12 atoms): 472 s on 8 vCPUs (AMD EPYC).", "single points in four functionals, with PBE0's charges and bond orders, in the DFT code (12 atoms): 131 s on 8 vCPUs (AMD EPYC).", "PBE0-D3(BJ) relaxations and vibrations, in the DFT code, 2 runs (6 atoms): 22 to 598 s each on 4 vCPUs (AMD EPYC).", "single points in four functionals, with PBE0's charges and bond orders, in the DFT code, 2 runs (6 atoms): 14 to 90 s each on 4 vCPUs (AMD EPYC).", "PBE0 single points without and with spin–orbit coupling, in the DFT code (12 atoms): 22 s on 8 vCPUs (AMD EPYC).", "CCSD(T) in a triple-zeta basis, and MP2 in a quadruple-zeta one, in the DFT code, 2 runs (6 to 12 atoms): 43 to 644 s each on 16 vCPUs (AMD EPYC).", "PBE0 single points without and with spin–orbit coupling, in the DFT code, 2 runs (6 atoms): 4 to 12 s each on 4 vCPUs (AMD EPYC).", "CCSD(T) in a triple-zeta basis, and MP2 in a quadruple-zeta one, in the DFT code (6 atoms): 6 s on 4 vCPUs (AMD EPYC).", "PBE0-D3(BJ) single points of the two unrelaxed fragments, in the DFT code (6 atoms): 18 s on 4 vCPUs (AMD EPYC)."]}